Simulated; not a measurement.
{"formula": "CuHgPuO5", "space_group": "C2/c", "property": "refractive index and optical absorption", "method": {"name": "r²SCAN by independent particles, moved to HSE06's gap, without excitons, local fields, phonons or spin–orbit coupling", "program": "dft", "known_error": "We have no test on magnets, and in our tests on 54 other crystals with direct gaps over 1.2 eV, it missed the refractive index measured below the gap by 3% on average."}, "notes": ["Spin–orbit coupling, which is left out, splits a partly filled f shell, and may change the gap and this spectrum markedly.", "HSE06 can hold up moments and open a false gap in a compound of more than divalent copper that is really a metal.", "The onsets share the error of HSE06's gap. We have no test on such magnets, and in our tests on four magnetic dioxides of actinides HSE06 missed the measured gap by 0.3 eV on average.", "Coordinates of k are in the reciprocal axes of the conventional cell.", "The remaining notes are on the crystal's structure and ground state.", "r²SCAN binds monovalent Cu in oxides too weakly against divalent Cu and the metal, by about 0.1 eV for each Cu atom in our test against measurement. So it makes Cu₂O unstable against CuO and Cu, though the real one is stable.", "A partly filled 5f shell has several states in r²SCAN, and a calculation can end in one that is up to 0.1 eV per atom above the lowest, with another gap and another ranking of the magnetic orders.", "r²SCAN puts the filled 5f levels of plutonium too high and the empty ones too low, so the real gap may be much wider than r²SCAN's, as it was by 1.5 to 2 eV in our tests of three dioxides.", "The ground state's two gaps alone don't show whether spin–orbit coupling has inverted the bands.", "r²SCAN can choose the wrong magnetic order, or give one to a crystal that really has none."], "caution": "Some of these results are doubtful; see the notes after them.", "values": {"refractive_index_at_long_wavelengths": 2.33, "electronic_permittivity": 5.45, "refractive_index_at_589_nm": 2.6, "refractive_index_at_589_nm_by_polarisation": {"nearly perpendicular to the ab plane": 2.41, "along b": 2.6, "at 8° from a": 2.79}, "birefringence_at_long_wavelengths": 0.28, "birefringence_at_589_nm": 0.383, "abbe_number": null, "onset_of_direct_absorption_at_1_per_μm_eV": 2.4, "onset_above_band_gap_eV": 0.04, "onset_of_direct_absorption_at_10_per_μm_eV": 2.6, "direct_absorption_at_589_nm_per_μm": 0, "efficiency_of_an_ideal_solar_cell_0.5_μm_thick_by_direct_absorption_percent": 14.0}, "structure": {"cell": {"a": 6.579, "b": 10.579, "c": 7.539, "beta": 113.32}, "sites": [["Cu", "4e", 0, 0.0414, 0.25], ["Hg", "4e", 0, 0.4369, 0.25], ["Pu", "4c", 0.25, 0.25, 0], ["O", "4e", 0, 0.6767, 0.25], ["O", "8f", 0.0503, 0.1706, 0.0843], ["O", "8f", 0.2514, 0.4311, 0.1612]], "relaxed_in": "r²SCAN", "starting_structure": "a calculated one from the Alexandria database"}, "ground_state": {"method": "r²SCAN", "program": "dft", "energy_above_hull_meV_per_atom": 109, "magnetic_order": "ferrimagnetic"}, "notes_on_the_results": {"notes": ["Every transition is moved up by 2.11 eV, which makes the least direct gap 2.40 eV, as in HSE06. The band gap in HSE06 is 2.36 eV, and without phonons nothing is absorbed between the two.", "The transition across r²SCAN's least direct gap, at a point near k = (0.47, 0, −0.29), is weak: its Kane energy 2|p|²/m is 0.02 eV, as a mean over polarisations. No transition at that point up to 3.0 eV higher has a mean Kane energy of 1 eV.", "Some polarisation reaches 1 per μm at 2.40 eV, and at 2.52 eV all of them do, a spread of 0.12 eV. The first polarisation lies along b and the last at 7° from c, 90° apart.", "Up to 9 eV, the mean ε₂, smoothed by 0.1 eV, has 5 peaks, of which the lowest in energy and the most prominent are 5.0 at 2.7 eV, 3.2 at 3.5 eV, 5.0 at 5.8 eV and 4.6 at 6.6 eV.", "The mean index rises by 0.6103 from 656 to 486 nm, for an Abbe number of 2.6, which doesn't count, since the crystal absorbs at or near those wavelengths.", "Sunlight (AM1.5G) offers 8.1 mA/cm² above the band gap of 2.36 eV, of which a film 500 nm thick on a mirror, with no reflection at its front, absorbs 7.4. With only the radiative loss of a perfect absorber with that gap, a film's efficiency would be 14.0%. That is as uncertain as the absorption near the edge.", "The shift exceeds the gap that it corrects, so the strength of the absorption near the edge is uncertain. Where that absorption is strong, the index is uncertain too, even at long wavelengths. In a magnet one shift for all transitions is crude, and those within an ion's own shell, which colour many such crystals, are missing. With Pu, spin–orbit coupling could lower the edge by anything from almost nothing to about 1.2 eV, and no value from this spectrum is corrected for that. If p, d or f levels of Hg and Pu form a band edge, spin–orbit coupling mixes them, which can brighten a weak or forbidden transition, though not one that parity forbids, and can shrink the spread between polarisations. r²SCAN misplaces the f levels of Pu, so the transitions from or to them are unreliable.", "The remaining notes are on the crystal's structure and ground state.", "The ground state's moments on plutonium are the spins alone, without the orbital moments that spin–orbit coupling brings. The real moments on plutonium, and their order, may be quite different, or they may vanish."]}, "run_times": {"this_property": ["HSE06 single point with band energies, 2 runs (16 atoms, 36 k-points, bands at 7 k-points, spin-polarised): 13 min each on 16 vCPUs (Intel Xeon).", "PBEsol+U single point, 2 runs (16 atoms, 18 k-points, spin-polarised): 35 to 50 s each on 4 vCPUs (Intel Xeon).", "PBEsol+U search for the lowest filling of the orbitals (16 atoms, 18 k-points, spin-polarised, light settings): 2.2 min on 4 vCPUs (Intel Xeon).", "r²SCAN single point with independent-particle optics, 2 runs (16 atoms, 180 k-points, spin-polarised): 2.0 min (1 k-point for the optics, 43 empty bands) and 14 min (75 empty bands, k·p interpolation between the k-points) on 16 vCPUs (Intel Xeon).", "Together these used 11 vCPU-hours."]}}